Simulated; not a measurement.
{"title": "CF₄ breaking its C–F bond, on bare NiAl(110)", "sort": "an etchant's dissociation", "process": "chemical etching, by neutral molecules or atoms in a vacuum, with no ions, light or solvent", "equation": "the surface + CF₄(g) → CF₂ (on 1 Ni) + 2 F (each on 1 Al)", "notation": "A star marks an atom that is bound to the rest of the solid, a dot a dangling bond, and (g) one molecule or atom in the gas.", "surface": "bare NiAl(110).", "molecules": ["CF₄, carbon tetrafluoride"], "series": [{"series": "A molecule breaks one of its bonds on a bare surface (the surface: bare NiAl(110))", "what_changes": "the etchant", "here": "CF₄"}, {"series": "A molecule breaks one of its bonds on a bare surface (the etchant: CF₄)", "what_changes": "the surface and its site", "here": "bare NiAl(110)"}], "method": {"slab": "The slab was cut from the bulk crystal, with 4 atomic layers. The lowest 2 are held at the bulk's places. For this record DFT relaxed all but the 32 held atoms of the slab's 64 (Al₃₂Ni₃₂), in a periodic cell of 11.43 by 9.90 Å at 125° (0.92 nm²) that is 25 Å high.", "dft": "Plane-wave PAW DFT, with a cutoff of 570 eV (around which the plane waves fade out), a 3×3 mesh of k-points centred on Γ, Gaussian smearing of 0.2 eV and a dipole correction. Each gas is one molecule in a box, at the same cutoff. Structures were converged on r²SCAN+rVV10's own forces, to 0.03 eV/Å unless a doubt says otherwise, by our optimiser, in which a learned potential only chooses the next point. Each energy is then a single point with a search for lower electronic states, magnetic ones included. The values in rev-vdW-DF2 and RPBE are such single points on r²SCAN+rVV10's structures, and not those methods' own minima or saddles. RPBE has no dispersion term, so can put a state that dispersion binds, as it does a large adsorbed molecule, far too high.", "search": "Paths were searched with the potential PET-MAD (PET-MAD-S 1.6, learned from r²SCAN without spin), with D3(BJ) added. From 8 choices of reacting atoms it relaxed 101 poses with the bonds half made, tried to climb from 16 of them to saddles, and drove the bonds from 10 other starts, and found 10 paths, repeats included. The choices were of these sorts: with only F drawn to Al; with only F drawn to Ni; with F drawn to Al and C to Al; with F drawn to Ni and C to Al; with F drawn to Al and C to Ni; with F drawn to Ni and C to Ni. 3 of the lowest paths were then tried in DFT. The record gives one that runs downhill from the gas if there is one, and otherwise the lowest, preferring those without side reactions. Each saddle has a negative curvature in DFT, and was followed down on both sides. A lower path, or another reaction altogether, may exist. Any barrier between the gas and the path's start wasn't searched for in DFT. Beside those counts, a second search from 40 new starts, with another learned potential, offered DFT no further path. The lowest product was sought from poses of the whole gas, and then by 734 relaxations in another learned potential, with the fragments set down at random sites or as in like cases' products. DFT relaxed 10 of the forms that those searches gave. The times that are listed leave out those searches' runs on the potentials.", "zero_point_terms": "They are harmonic, from the vibrations of 6 atoms at and around the reacting bonds, with all the others held.", "warnings": "The optimiser's points go through the program's interface for dynamics, which can warn of a trajectory's energy whenever the search jumps to an unrelated structure. A real change of electronic state at a given structure shows against its single point, and is then listed as a doubt."}, "known_errors": ["This sort of step hasn't been checked against measurements. Where 17 saddles from the same search were set against experiments, mostly for small molecules on silicon and metals, r²SCAN+rVV10's energy from the gas was off by 0.38 eV on average (70% of their mean size), and too low in 16. In a related check of 14 measured bonds of H, O, Cl and I atoms to metals, r²SCAN+rVV10 overbound by a mean 12% (28% in the four with a halogen), where RPBE erred by 5%.", "In a random 44 steps with a whole barrier, a harder search from another seed moved that by a mean 0.04 eV (3%), and lowered no highest saddle by over 0.05 eV, but in two it found only a barrier 0.3 or 0.5 eV (5 or 48%) higher. Of eight with a partial or stray path, it lowered one by 1.05 eV (75% of those barriers' mean). Of 11 with no barrier, it gave a saddle in one. ", "Energies are electronic ones, extrapolated to no smearing, with no zero-point, thermal or entropy terms and no spin–orbit coupling. They hold for this slab and coverage, and the slab's size wasn't varied for this case."], "doubts": ["Some of these results are doubtful; see the notes after them."], "reacting_bonds": {"mechanism_searched": "One C–F bond parts. The halves were drawn towards open atoms of the surface, but are free to end anywhere, or to part further.", "site_and_mechanism": "with only F drawn to Al", "bonds_to_break": ["F66–C65"], "pairs_that_the_search_drew_together": ["Al57–F66"]}, "outcome": "Two saddles were found on the path. The lowest product found with just one bond parted gives -0.62 eV in r²SCAN+rVV10, but has a poor site or pose, and from a better one its fragments parted further as DFT relaxed them.", "values": [{"quantity": "barrier", "definition": "The energy of saddle 1 less that of intermediate 1. It's the path's largest rise from a minimum to a later saddle.", "eV": {"r²SCAN+rVV10": 1.33, "rev-vdW-DF2": 1.18, "RPBE": 1.36}, "agreement": "The slab's 2 methods with dispersion span 0.15 eV, or 11% of r²SCAN+rVV10's value.", "zero_point_term_to_add_eV": {"r²SCAN+rVV10": -0.08}}, {"quantity": "saddle's energy from the gas", "definition": "The energy of saddle 1 less that of the reactants apart. It's negative where the saddle lies below the gas's level.", "eV": {"r²SCAN+rVV10": 1.16, "rev-vdW-DF2": 1.05, "RPBE": 1.44}, "agreement": "The slab's 2 methods with dispersion agree on the sign, and span 0.11 eV, or 9% of r²SCAN+rVV10's value. RPBE, without dispersion, has the same sign as r²SCAN+rVV10.", "zero_point_term_to_add_eV": {"r²SCAN+rVV10": -0.07}}, {"quantity": "reverse barrier", "definition": "The energy of saddle 1 less that of the path's end. It's the largest such rise on the way back from the path's end.", "eV": {"r²SCAN+rVV10": 2.89, "rev-vdW-DF2": 2.69, "RPBE": 2.31}, "agreement": "The slab's 2 methods with dispersion span 0.20 eV, or 7% of r²SCAN+rVV10's value.", "zero_point_term_to_add_eV": {"r²SCAN+rVV10": 0.02}}, {"quantity": "largest rise", "definition": "Each method's own largest rise from one state to a later one, between the reactants and the products, among the states that it calculated. In r²SCAN+rVV10 it's from intermediate 1 to saddle 1.", "eV": {"r²SCAN+rVV10": 1.33, "rev-vdW-DF2": 1.18, "RPBE": 1.44}, "agreement": "The slab's 2 methods with dispersion span 0.15 eV, or 11% of r²SCAN+rVV10's value.", "zero_point_term_to_add_eV": {"r²SCAN+rVV10": -0.08}}, {"quantity": "adsorption energy", "definition": "The energy of intermediate 1 less that of the reactants apart. It's negative where the gas binds, before it reacts. Only places near the reacting sites were searched.", "eV": {"r²SCAN+rVV10": -0.17, "rev-vdW-DF2": -0.13, "RPBE": 0.08}, "agreement": "The slab's 2 methods with dispersion agree on the sign, and span 0.04 eV, or 24% of r²SCAN+rVV10's value. RPBE, without dispersion, has the opposite sign to r²SCAN+rVV10.", "zero_point_term_to_add_eV": {"r²SCAN+rVV10": 0.01}}, {"quantity": "reaction energy", "definition": "The energy of the path's end less that of the reactants apart. It's negative where the step releases energy. The product is the minimum in which this path ends, and may not be the lowest.", "eV": {"r²SCAN+rVV10": -1.73, "rev-vdW-DF2": -1.64, "RPBE": -0.86}, "agreement": "The slab's 2 methods with dispersion agree on the sign, and span 0.09 eV, or 5% of r²SCAN+rVV10's value. RPBE, without dispersion, has the same sign as r²SCAN+rVV10.", "zero_point_term_to_add_eV": {"r²SCAN+rVV10": -0.09}}], "rate_constants": {"about": "log₁₀ of rates in s⁻¹ over one saddle at one site, by harmonic transition-state theory. Each takes its method's energies, and r²SCAN+rVV10's quantum vibrations of the atoms that the zero-point terms cover, with those under 50 cm⁻¹ raised to that. The spread is that of the methods with dispersion. It isn't the whole error, since tunnelling, other paths, anharmonic motion and the other atoms' entropy are left out. None is given where a barrier is too low for the theory, or from a molecule that the method binds by under 3kT. They haven't been checked against measurements, and aren't rates of growth or etching.", "tables": [{"of": "From the gas over saddle 1. It's for a free site and an ideal gas at 1 Torr, and holds while adsorbed molecules mostly desorb again. None is given where they would mostly fill the site.", "rates": [{"celsius": 25, "log10_per_second": {"r²SCAN+rVV10": -16.0, "rev-vdW-DF2": -14.2, "RPBE": -20.9}, "spread_in_decades": 1.8}, {"celsius": 250, "log10_per_second": {"r²SCAN+rVV10": -7.5, "rev-vdW-DF2": -6.4, "RPBE": -10.2}, "spread_in_decades": 1.1}, {"celsius": 600, "log10_per_second": {"r²SCAN+rVV10": -2.7, "rev-vdW-DF2": -2.0, "RPBE": -4.3}, "spread_in_decades": 0.7}]}, {"of": "From intermediate 1 over saddle 1. The molecule can desorb instead, so this doesn't rank gases by how readily they react.", "rates": [{"celsius": 25, "log10_per_second": {"r²SCAN+rVV10": -8.6, "rev-vdW-DF2": -6.0, "RPBE": null}, "spread_in_decades": 2.6}, {"celsius": 250, "log10_per_second": {"r²SCAN+rVV10": 0.8, "rev-vdW-DF2": null, "RPBE": null}}]}, {"of": "Backwards from the path's end over saddle 1.", "rates": [{"celsius": 25, "log10_per_second": {"r²SCAN+rVV10": -36.1, "rev-vdW-DF2": -32.6, "RPBE": -26.2}, "spread_in_decades": 3.5}, {"celsius": 250, "log10_per_second": {"r²SCAN+rVV10": -14.9, "rev-vdW-DF2": -12.9, "RPBE": -9.2}, "spread_in_decades": 2.0}, {"celsius": 600, "log10_per_second": {"r²SCAN+rVV10": -3.6, "rev-vdW-DF2": -2.5, "RPBE": -0.3}, "spread_in_decades": 1.1}]}]}, "notes": ["Where two minima follow each other on the path, the saddle between them wasn't located. They can differ in conformation or in bonding.", "A separate search over sites and conformers found no product of this equation alone that lies more than 0.05 eV below this path's.", "DFT's first search ran out of steps or time with its best path's top at +1.16 eV from the reactants apart in r²SCAN+rVV10. It then tried the proposed paths whose lower saddles it had converged but not followed. That gave a path whose saddles and end reach +1.18 eV, and whose end, which may be no minimum or may have reacted further, lies at -1.74 eV. It was less sound or not clearly better, so this record gives the first. The first's end lies at -1.74 eV."], "states": {"about": "All of these are r²SCAN+rVV10's, unless a key names another method. An atom's number is its place in the cell, and a bonded neighbour is any atom within about 1.3 times the sum of the covalent radii, which at a saddle can be a mere contact. Energies count from the surface before the step, with any arriving gas far away. An imaginary wavenumber is from DFT's curvature along a direction that the optimiser's model gave, so its size is a lower limit. Stiff vibrations are the harmonic ones above 1300 cm⁻¹, of the atoms around the reacting bonds alone. Atoms' moments are Hirshfeld's. Where a molecule has no bound empty level, its LUMO is a state of its box. The dipole is the whole cell's, and is positive where its positive end is on top.", "in_order": [{"state": "the surface before the step", "is": "a minimum", "bonded_neighbours_Å": {"Al57": "Ni54 2.48, Ni51 2.48, Ni49 2.48, Ni52 2.48, Ni38 2.56, Ni36 2.56, Al59 2.86, Al63 2.86, Al41 2.91, Al44 2.91"}, "bader_charges_e": {"Al57": 1.51}, "work_function_eV": 4.87, "dipole_e_Å": 0.08}, {"state": "the arriving gas", "is": "a molecule of CF₄", "lengths_Å": {"F66–C65": 1.32}, "bonded_neighbours_Å": {"C65": "F67 1.32, F66 1.32, F69 1.32, F68 1.32", "F66": "C65 1.32"}, "bader_charges_e": {"C65": 2.66, "F66": -0.66}, "homo_lumo_gap_eV": {"r²SCAN+rVV10": 10.81}}, {"state": "the path's start", "is": "a minimum", "energy_eV": -0.14, "lengths_Å": {"F66–C65": 1.33, "Al57–F66": 3.44}}, {"state": "intermediate 1", "is": "a minimum", "energy_eV": -0.17, "lengths_Å": {"F66–C65": 1.33, "Al57–F66": 3.44}, "bonded_neighbours_Å": {"Al57": "Ni52 2.48, Ni54 2.48, Ni49 2.48, Ni51 2.48, Ni38 2.56, Ni36 2.56, Al59 2.86, Al63 2.86, Al44 2.91, Al41 2.91", "C65": "F67 1.32, F68 1.32, F69 1.32, F66 1.33", "F66": "C65 1.33"}, "bader_charges_e": {"Al57": 1.53, "C65": 2.66, "F66": -0.68, "sum over the atoms from the gas": -0.04}, "work_function_eV": 4.8, "dipole_e_Å": 0.11}, {"state": "saddle 1", "is": "a saddle", "energy_eV": 1.16, "lengths_Å": {"F66–C65": 1.91, "Al57–F66": 1.8}, "imaginary_wavenumber_per_cm": 371, "stiff_vibrations_per_cm": [1336, 1339], "bonded_neighbours_Å": {"Al57": "F66 1.80, Ni51 2.51, Ni49 2.51, Ni52 2.53, Ni54 2.53, Ni36 2.69, Ni38 2.69, Al59 2.89, Al63 2.89, Al41 3.06, Al44 3.07", "C65": "F67 1.30, F69 1.30, F68 1.30", "F66": "Al57 1.80"}, "bader_charges_e": {"Al57": 1.89, "C65": 2.3, "F66": -0.79, "sum over the atoms from the gas": -0.48}, "moments_muB": {"cell": -0.45, "Al57": -0.01, "C65": -0.27, "F66": -0.03}, "work_function_eV": 4.31, "dipole_e_Å": 0.36}, {"state": "intermediate 2", "is": "a minimum", "energy_eV": -0.55, "lengths_Å": {"F66–C65": 3.95, "Al57–F66": 1.68}, "other_bonds_since_the_reactants": "Al64–C65 formed"}, {"state": "intermediate 3", "is": "a minimum", "energy_eV": -0.62, "lengths_Å": {"F66–C65": 3.13, "Al57–F66": 1.71}, "bonded_neighbours_Å": {"Al57": "F66 1.71, Ni54 2.43, Ni52 2.45, Ni38 2.56, Ni36 2.57, Ni49 2.66, Ni51 2.66, Al59 2.89, Al44 2.91, Al63 2.95, Al41 2.99", "C65": "F67 1.36, F69 1.36, F68 1.36, Al64 2.08", "F66": "Al57 1.71"}, "bader_charges_e": {"Al57": 1.98, "C65": 1.26, "F66": -0.88, "sum over the atoms from the gas": -1.67}, "work_function_eV": 5.7, "dipole_e_Å": -0.34, "other_bonds_since_the_reactants": "Al64–C65 formed"}, {"state": "saddle 2", "is": "a saddle", "energy_eV": -0.2, "lengths_Å": {"F66–C65": 3.14, "Al57–F66": 1.68}, "imaginary_wavenumber_per_cm": 170, "bonded_neighbours_Å": {"Al57": "F66 1.68, Ni52 2.50, Ni54 2.51, Ni51 2.58, Ni49 2.59, Ni38 2.60, Ni36 2.61, Al63 2.91, Al59 2.91, Al44 2.99, Al41 3.03", "C65": "F69 1.35, F67 1.35, F68 1.38, Al64 2.30", "F66": "Al57 1.68"}, "bader_charges_e": {"Al57": 1.99, "C65": 1.35, "F66": -0.88, "sum over the atoms from the gas": -1.56}, "work_function_eV": 5.61, "dipole_e_Å": -0.3, "other_bonds_since_the_reactants": "Al64–C65 formed"}, {"state": "the path's end", "is": "a minimum", "energy_eV": -1.73, "lengths_Å": {"F66–C65": 2.61, "Al57–F66": 1.69}, "bonded_neighbours_Å": {"Al57": "F66 1.69, Ni52 2.48, Ni54 2.53, Ni51 2.53, Ni49 2.59, Ni38 2.65, Ni36 2.67, Al63 2.89, Al59 2.96, Al44 3.06, Al41 3.08", "C65": "F67 1.30, F69 1.30, Ni51 1.81", "F66": "Al57 1.69"}, "bader_charges_e": {"Al57": 2.02, "C65": 1.27, "F66": -0.89, "sum over the atoms from the gas": -1.86}, "work_function_eV": 5.48, "dipole_e_Å": -0.23, "other_bonds_since_the_reactants": "Ni51–C65 and Al58–F68 formed, and C65–F68 parted"}]}, "structures": {"about": "Positions in Å of the reacting groups and the atoms that hold them, with the vacuum along +z. The minima and saddles are r²SCAN+rVV10's. The slab is periodic in its plane, so two bonded atoms may be printed a cell apart.", "the path's start": "Ni51 5.71 4.04 11.94; Al57 4.29 6.06 12.13; Al58 7.14 2.02 12.14; Al64 4.29 2.02 12.13; C65 4.29 6.11 16.30; F66 3.48 5.53 15.43; F67 3.67 7.12 16.88; F68 4.67 5.23 17.21; F69 5.36 6.56 15.66", "saddle 1": "Ni51 5.73 4.04 11.92; Al57 4.29 6.05 12.34; Al58 7.14 2.02 12.13; Al64 4.29 2.03 12.12; C65 4.28 4.96 15.58; F66 4.28 6.21 14.14; F67 4.28 5.74 16.61; F68 3.19 4.27 15.46; F69 5.36 4.25 15.46", "saddle 2": "Ni51 5.70 3.96 12.01; Al57 4.28 6.10 12.28; Al58 7.21 1.99 12.07; Al64 4.29 2.00 12.15; C65 4.85 3.04 14.11; F66 4.18 6.11 13.96; F67 3.67 3.45 14.62; F68 5.09 1.82 14.69; F69 5.79 3.86 14.63", "the path's end": "Ni51 5.72 4.04 12.09; Al57 4.26 6.10 12.34; Al58 7.17 1.99 12.35; Al64 4.23 2.00 12.05; C65 5.71 4.04 13.90; F66 4.16 6.14 14.03; F67 4.85 3.45 14.68; F68 7.27 1.95 14.04; F69 6.57 4.63 14.68"}, "notes_on_the_results": {"doubts": ["By the path's end, C65–F68 parted too. The search didn't ask for that, and the energies include it."]}, "run_times": ["search for the step's paths with the learned potential PET-MAD and D3(BJ) (69 atoms): 1,965 s on 16 vCPUs (AMD EPYC).", "starts for a second search with the learned potential PET-MAD and D3(BJ) (69 atoms): 300 s on 8 vCPUs (AMD EPYC).", "searches for saddles and their ends with a learned potential, and not DFT (69 atoms): 111 s on one shared H100.", "r²SCAN+rVV10 relaxation, with the learned potential PET-MAD choosing the steps, 14 runs (64 to 69 atoms): 186 to 534 s each on 16 vCPUs (AMD EPYC, AMD EPYC 9755, Intel Xeon, Intel Xeon 6975P-C).", "r²SCAN+rVV10 single point, with a search for lower electronic states, 32 runs (64 to 69 atoms): 320 to 1,292 s each on 16 vCPUs (AMD EPYC, AMD EPYC 9755, Intel Xeon, Intel Xeon 6975P-C, Intel Xeon Platinum 8259CL, Intel Xeon Platinum 8488C).", "r²SCAN+rVV10 relaxation of a molecule in the DFT code, with the learned potential PET-MAD choosing the steps (5 atoms): 15 s on 8 vCPUs (AMD EPYC).", "r²SCAN+rVV10 single point of a molecule in the DFT code, with a search for lower electronic states (5 atoms): 16 s on 8 vCPUs (AMD EPYC).", "r²SCAN+rVV10 search for saddles and their ends in the DFT code, with the learned potential PET-MAD choosing the steps, 4 runs (69 atoms): 5,600 to 55,059 s each on 16 vCPUs (AMD EPYC 9755, Intel Xeon).", "rev-vdW-DF2 single point of a molecule in the DFT code, with a search for lower electronic states (5 atoms): 10 s on 8 vCPUs (AMD EPYC).", "RPBE single point of a molecule in the DFT code, with a search for lower electronic states (5 atoms): 5 s on 8 vCPUs (AMD EPYC).", "rev-vdW-DF2 single point, with a search for lower electronic states (64 atoms): 267 s on 16 vCPUs (Intel Xeon).", "RPBE single point, with a search for lower electronic states (64 atoms): 262 s on 16 vCPUs (Intel Xeon).", "rev-vdW-DF2 single points on 5 structures in the DFT code, with a search for lower electronic states (69 atoms): 1,313 s on 16 vCPUs (Intel Xeon).", "RPBE single points on 5 structures in the DFT code, with a search for lower electronic states (69 atoms): 1,794 s on 16 vCPUs (Intel Xeon).", "r²SCAN+rVV10 force constants by finite differences in the DFT code, 9 runs (64 to 69 atoms): 259 to 3,771 s each on 16 vCPUs (AMD EPYC, AMD EPYC 9755, Intel Xeon, Intel Xeon Platinum 8259CL).", "r²SCAN+rVV10 force constants by finite differences in the DFT code (5 atoms): 65 s on 8 vCPUs (AMD EPYC).", "rev-vdW-DF2 single points on 3 structures in the DFT code, with a search for lower electronic states (69 atoms): 1,286 s on 16 vCPUs (AMD EPYC 9755).", "RPBE single points on 3 structures in the DFT code, with a search for lower electronic states (69 atoms): 1,157 s on 16 vCPUs (AMD EPYC 9755)."]}